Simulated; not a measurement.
{"formula": "Ni2IrSe4", "space_group": "Imma", "property": "relaxed structure and formation energy", "method": {"name": "r²SCAN", "program": "dft", "known_error": "On magnetic metals in our tests, it missed measured formation enthalpies by 0.08 eV per atom and volumes by 2% on average. Its competing phases and elements may have used any of our builds. Put on one zero, their energies agreed within 0.13 meV per atom in nine of ten, but about one magnetic run in fifty ended in another state."}, "notes": ["A learned potential took the relaxation's first steps, and DFT finished it. No distortion of lower symmetry was looked for, except any that an order of spins or orbitals brings, so the crystal may be unstable against one.", "The values with spin–orbit coupling rest on a further run, with no atom moved and the spins started along c. All the others leave it out.", "The hull is built from a list of measured and predicted phases of these elements, in the same method. Most of those were relaxed by a learned potential and then loosely by DFT, which in a few left the potential's cell as it was.", "In our tests the cohesive energies of 22 transition metals missed by 0.4 eV per atom on average, and a compound carries its elements' errors in proportion.", "The states at the Fermi level are averaged over about 0.1 eV.", "A label such as Ni1 counts that element's sites, in the structure's order.", "The formation energy is relative to ferromagnetic fcc Ni, fcc Ir and trigonal Se.", "Without a U, r²SCAN can turn an insulating sulfide or selenide with moments into a metal, as r²SCAN did GaV₄S₈ in our tests, though most such metals had no gap in HSE06 either."], "caution": "Some of these results are doubtful; see the notes after them.", "values": {"formation_energy_eV_per_atom": -0.362, "energy_above_hull_meV_per_atom": 15, "cohesive_energy_eV_per_atom": 4.15, "band_gap_eV": 0.0, "states_at_fermi_level_per_eV_per_atom": 0.56, "unenhanced_sommerfeld_coefficient_mJ_per_K2_per_mol_of_atoms": 1.31, "density_g_per_cm3": 8.05, "volume_Å3_per_atom": 18.42, "magnetic_order": "ferrimagnetic", "kind_of_order_is_decided_in_this_method": true, "net_moment_μB_per_formula_unit": 0.12, "formation_energy_with_spin_orbit_eV_per_atom": -0.362, "band_gap_with_spin_orbit_eV": 0.0, "states_at_fermi_level_with_spin_orbit_per_eV_per_atom": 0.55, "dimensions_of_bonding": 3, "is_polar": false, "nearest_neighbours_Å": {"Ni–Se": 2.31, "Ir–Se": 2.47}, "neighbours": {"Ni1": "6 Se (2 at 2.43 and 4 at 2.45 Å) [NiSe₆ octahedron]", "Ni2": "4 Se (2 at 2.31 and 2 at 2.32 Å) [NiSe₄ tetrahedron, angles 106 to 113°]", "Ir": "6 Se (4 at 2.47 and 2 at 2.48 Å) [IrSe₆ octahedron, angles 86 to 94°]", "Se1": "3 Ni (1 at 2.31 and 2 at 2.45 Å) and 1 Ir at 2.48 Å", "Se2": "2 Ni at 2.32 and 2.43 Å and 2 Ir at 2.47 Å"}, "shortest_distances_of_other_pairs_Å": {"Ni–Ni": 3.53, "Ni–Ir": 3.57, "Ir–Ir": 3.62}, "lowest_mixture_of_other_formulas": [{"formula": "NiSe", "space_group": "P6_3/mmc", "share_of_atoms": 0.571, "formation_energy_eV_per_atom": -0.348, "structure_is_from": "the Materials Project"}, {"formula": "IrSe2", "space_group": "Pnma", "share_of_atoms": 0.429, "formation_energy_eV_per_atom": -0.416, "structure_is_from": "the Materials Project"}], "energy_above_that_mixture_meV_per_atom": 15}, "structure": {"cell": {"a": 7.06, "b": 7.24, "c": 10.092}, "sites": [["Ni", "4c", 0.25, 0.25, 0.25], ["Ni", "4e", 0, 0.25, 0.6289], ["Ir", "4a", 0, 0, 0], ["Se", "8h", 0, 0.016, 0.2455], ["Se", "8i", 0.2382, 0.25, 0.0096]], "relaxed_in": "r²SCAN", "before_relaxation": {"source": "a guess, made by putting other elements into a known structure and scaling its cell", "space_group": "Imma", "cell": {"a": 7.15, "b": 7.216, "c": 10.152}, "sites": [["Ni", "4c", 0.25, 0.25, 0.25], ["Ni", "4e", 0, 0.25, 0.6254], ["Ir", "4a", 0, 0, 0], ["Se", "8h", 0, 0.0161, 0.247], ["Se", "8i", 0.2406, 0.25, 0.0108]]}}, "notes_on_the_results": {"notes": ["Through its 6 Se, Ni1 shares edges with 2 Ni and 4 Ir, and corners with 6 Ni (Ni–Se–Ni 125°). Through its 4 Se, Ni2 shares corners with 6 Ni (Ni–Se–Ni 125°) and 6 Ir. Through its 6 Se, Ir shares edges with 4 Ni and 2 Ir, and corners with 6 Ni.", "Another structure of this formula, one built by analogy in space group C2/m, lies 64 meV per atom above the crystal.", "DFT often gives a metal weak moments that the real one lacks, so this one's may not be real."]}, "run_times": {"relaxation_and_ground_state": ["The learned potential PET-OMat, first guess at the structure, which DFT may not use (14 atoms): 11 s on 4 vCPUs (Intel Xeon).", "r²SCAN single point, 2 runs (14 atoms): 28 s (48 k-points, spin-polarised) and 50 s (192 k-points, light settings) on 4 vCPUs (Intel Xeon).", "r²SCAN single point, 16 runs (spin-polarised): from 21 s (14 atoms, 192 k-points, light settings) to 3.6 min (28 atoms, 108 k-points, light settings) on 16 vCPUs (Intel Xeon), summing to 20 min.", "r²SCAN relaxation, 2 runs (spin-polarised): 57 s (14 atoms, 144 k-points, 6 steps) and 2.6 min (28 atoms, 75 k-points, 5 steps) on 16 vCPUs (Intel Xeon).", "r²SCAN single point, 2 runs (spin-polarised, light settings): 5.5 min (28 atoms, 96 k-points) and 7.6 min (14 atoms, 192 k-points) on 16 vCPUs (Intel Xeon).", "r²SCAN single point with band energies (14 atoms, 384 k-points, bands at 152 k-points, spin-polarised): 67 s on 16 vCPUs (Intel Xeon).", "r²SCAN single point with density of states (14 atoms, 4×4×4 k-mesh, 8×8×8 k-mesh for the density of states, spin-polarised): 22 s on 16 vCPUs (Intel Xeon).", "r²SCAN+SOC single point with density of states (14 atoms, 4×4×4 k-mesh, 8×8×8 k-mesh for the density of states): 79 s on 16 vCPUs (Intel Xeon).", "Together these used 11 vCPU-hours."]}}